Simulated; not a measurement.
{"formula": "Fr2RbHg2F7", "space_group": "I4/mmm", "property": "refractive index and optical absorption", "method": {"name": "r²SCAN by independent particles, moved to HSE06's gap, without excitons, local fields, phonons or spin–orbit coupling", "program": "dft", "known_error": "In our tests on 54 crystals with direct gaps over 1.2 eV, it missed the refractive index measured below the gap by 3% on average, while Abbe numbers were about a quarter too high, and absorption near the edge was often only half the measured."}, "notes": ["If p, d or f levels of Hg form a band edge, spin–orbit coupling mixes them, which can brighten a weak or forbidden transition, though not one that parity forbids, and can shrink the spread between polarisations.", "The onsets share the error of HSE06's gap. In our tests on 150 semiconductors to which it gave 1 to 4 eV, HSE06 missed the measured gap by 0.3 eV on average, and was up to about 1 eV too narrow in ionic ones.", "Coordinates of k are in the reciprocal axes of the conventional cell.", "The remaining notes are on the crystal's structure and ground state.", "Nearly all the compounds of Fr from which the hull is built are copies of like elements' compounds, so a missing competing phase is likelier than usual.", "The gap of a halide in r²SCAN is typically 25 to 35% too narrow, by our tests.", "With spin–orbit coupling a gap in r²SCAN is usually too narrow, so it needn't be nearer the real one than the gap without."], "caution": "Some of these results are doubtful; see the notes after them.", "values": {"refractive_index_at_long_wavelengths": 1.64, "electronic_permittivity": 2.68, "refractive_index_at_589_nm": 1.66, "birefringence_at_long_wavelengths": 0.004, "birefringence_at_589_nm": 0.003, "abbe_number": 38, "onset_of_direct_absorption_at_1_per_μm_eV": 4.77, "onset_above_band_gap_eV": 1.76, "onset_of_direct_absorption_at_10_per_μm_eV": 5.19, "direct_absorption_at_589_nm_per_μm": 0, "efficiency_of_an_ideal_solar_cell_0.5_μm_thick_by_direct_absorption_percent": 0.0}, "structure": {"cell": {"a": 4.611, "c": 23.809}, "sites": [["Fr", "4e", 0, 0, 0.1822], ["Rb", "2a", 0, 0, 0], ["Hg", "4e", 0, 0, 0.4054], ["F", "2b", 0, 0, 0.5], ["F", "4e", 0, 0, 0.3106], ["F", "8g", 0, 0.5, 0.0895]], "relaxed_in": "r²SCAN", "starting_structure": "a guess, made by putting other elements into another crystal's structure, with its cell estimated from like compounds, by learned potentials and a fit to DFT's volumes"}, "ground_state": {"method": "r²SCAN", "program": "dft", "energy_above_hull_meV_per_atom": 7, "magnetic_order": "none"}, "notes_on_the_results": {"notes": ["Every transition is moved up by 1.26 eV, which makes the least direct gap 4.67 eV, as in HSE06. The band gap in HSE06 is 3.01 eV, and without phonons nothing is absorbed between the two.", "The transition across r²SCAN's least direct gap, at a point near k = (0.18, 0, 0), is weak: its Kane energy 2|p|²/m is 0.02 eV, as a mean over polarisations (0.00 across c and 0.06 along c). The first transition at that point whose mean Kane energy is 1 eV or more lies 1.05 eV higher.", "Some polarisation reaches 1 per μm at 4.71 eV, and at 4.92 eV all of them do, a spread of 0.21 eV. By axis, it is first reached at 4.92 eV across c and 4.71 eV along c.", "Up to 12 eV, the mean ε₂, smoothed by 0.1 eV, has peaks of 2.0 at 5.8 eV, 1.9 at 6.7 eV and 1.3 at 10.1 eV.", "Sunlight (AM1.5G) offers 1.8 mA/cm² above the band gap of 3.01 eV, of which a film 500 nm thick on a mirror, with no reflection at its front, absorbs 0.0 by direct transitions. With only the radiative loss of a perfect absorber with that gap, a film's efficiency would be 0.0%. With so indirect a gap a real film also absorbs with a phonon's help, as silicon does, and could be far more efficient.", "Spin–orbit coupling, which is left out, narrows the least direct gap by 0.13 eV, and may move the onsets by as much."]}, "run_times": {"this_property": ["HSE06 single point with band energies (12 atoms, 49 k-points, bands at 6 k-points): 17 s on 32 vCPUs (Intel Xeon).", "r²SCAN single point with independent-particle optics, 2 runs (12 atoms, 72 k-points): 10 s (1 k-point for the optics, 23 empty bands) and 1.8 min (49 empty bands, k·p interpolation between the k-points) on 4 vCPUs.", "Together these used 17 vCPU-minutes."]}}